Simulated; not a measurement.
{"formula": "MoRuGe", "space_group": "P-6m2", "property": "band gap", "method": {"name": "HSE06, without phonons or spin–orbit coupling", "program": "dft", "known_error": "In our tests HSE06 closed several narrow gaps, of up to 0.3 eV, and an optical one of 0.75 eV. A zero can also be false where the real crystal has a lower symmetry."}, "values": {"band_gap_eV": 0.0}, "structure": {"cell": {"a": 4.229, "c": 2.806}, "sites": [["Mo", "1a", 0, 0, 0], ["Ru", "1d", "1/3", "2/3", 0.5], ["Ge", "1f", "2/3", "1/3", 0.5]], "relaxed_in": "r²SCAN", "starting_structure": "a calculated one from the Alexandria database"}, "ground_state": {"method": "r²SCAN", "program": "dft", "energy_above_hull_meV_per_atom": 68, "band_gap_eV": 0.0, "magnetic_order": "none"}, "run_times": {"this_property": ["HSE06 single point with band energies (3 atoms, 490 k-points, bands at 7 k-points): 25 s on 16 vCPUs (AMD EPYC)."]}}